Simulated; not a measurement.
{"formula": "Ag2GeTe2S", "space_group": "Cmc2_1", "property": "point defect", "of": {"defect": "Ag vacancy"}, "method": {"name": "r²SCAN+rVV10 supercell at one k-point, searched from several starting structures in PBEsol, corrected for its size, and set against HSE06's band edges", "program": "VASP 6.6.1, with our DFT code for the band edges and the permittivity, and pydefect 0.10.1 for the correction"}, "notes": ["The remaining notes are on the crystal's structure and ground state.", "r²SCAN+rVV10 puts Cu's and Ag's filled d levels too high, so such a compound's gap is typically 0.6 to 1.1 eV too narrow, and can close."], "caution": "Some of these results are doubtful; see the notes after them.", "structure": {"cell": {"a": 13.102, "b": 7.352, "c": 6.824}, "sites": [["Ag", "8b", 0.1386, 0.1679, 0], ["Ge", "4a", 0, 0.355, 0.4977], ["Te", "8b", 0.1633, 0.1932, 0.3988], ["S", "4a", 0, 0.3616, 0.8517]], "relaxed_in": "r²SCAN+rVV10", "starting_structure": "a calculated one from the Alexandria database"}, "values": {"host_band_gap_eV": 0.68, "stable_charges": [0, -1], "transition_levels": [{"charges": "0/-1", "above_valence_band_eV": 0.05, "below_conduction_band_eV": 0.63, "kind": "shallow acceptor"}], "formation_energy_with_fermi_level_at_valence_band_top_eV": {"0": 0.47, "-1": 0.52}, "formation_energy_with_fermi_level_in_mid_gap_eV": 0.18, "growth_for_these_energies": {"favours_the_defect": "most", "chemical_potentials_from_elements_at_0_K_eV": {"Ag": -0.12}, "in_equilibrium_with": ["the phases into which the crystal would decompose, in its place", "elemental Te", "solid GeTe from Alexandria", "solid Ag₈GeTe₆ (structure by analogy)"]}}, "ground_state": {"method": "r²SCAN+rVV10", "program": "our DFT code", "energy_above_hull_meV_per_atom": 59, "magnetic_order": "none"}, "notes_on_the_results": {"notes": ["Charges from +1 to −1 were calculated, in a supercell of 48 atoms whose images lie 10.0 Å apart. There, at one mean-value k-point, away from Γ, VASP relaxed six defect structures with PBEsol, and then, with r²SCAN+rVV10, the best at each charge that the defect held. A relaxation stops, often at its first step in the second functional, once it is predicted to gain under 4 meV more in the first or 8 meV in the second, and that gain is counted. One that runs out of steps may have up to 50 meV left. The size correction (after Kumagai and Oba) uses a static permittivity of 12.4 to 16.2 by axis, from our DFT code's perturbation theory with r²SCAN. That functional gives this crystal a direct gap of only 0.48 eV, so the permittivity is a rough one, from a coarse k-mesh that avoids the points of high symmetry.", "Aligned by the mean electrostatic potential, HSE06's valence-band top lies 0.29 eV below r²SCAN+rVV10's, and its conduction-band bottom 0.16 eV above r²SCAN+rVV10's, whose gap is 0.23 eV with the supercell's settings. These values leave out spin–orbit coupling, which narrows the ground state's gap by 0.03 eV. Unless it is said below, a deep level stays put while those edges move, so its depth changes by that edge's shift.", "The level (0/−1) is shallow: no deeper state of its hole was found by a search that began in PBEsol, and a hydrogen-like model with a calculated band mass of 0.75 free-electron masses binds it by roughly 0.052 eV.", "At a charge of −1, its nearest S (at first 2.52 Å away) moves about 0.15 Å inwards, and its 3 nearest Te (at first 2.75 to 2.87 Å away) move about 0.3 Å inwards.", "These energies put the crystal 59 meV per atom above its competing phases of other formulas, so it is taken as level with them, which narrows the chemical potentials' range or fixes them.", "With the Fermi level less than 0.16 eV below the conduction-band bottom its energy is below zero, so it would form until it had pushed the Fermi level back. No growth is in equilibrium with so unstable a crystal. Its own atoms' chemical potentials are on average 0.06 eV higher than those that are used, and one element's may be many times that, which would shift the formation energies, but not the levels."], "on_the_method": {"known_error": "This sort of defect wasn't checked systematically, but donors' levels deeper than 0.1 eV were 0.4 eV from measured ones on average, and anion vacancies' 0.6 eV; formation energies were 0.5 eV off for Schottky and Frenkel pairs, nearly all in halides, and a like calculation of neutral oxygen vacancies was 0.8 eV off."}}, "run_times": {"this_property": ["Our DFT code, r²SCAN single point, 2 runs (12 atoms): 17 s (36 k-points) and 28 s (120 k-points) on 4 vCPUs (AMD EPYC).", "Our DFT code, r²SCAN single point with band energies, 2 runs (12 atoms, 72 k-points): 29 s (bands at 22 k-points) and 3.0 min (bands at 86 k-points) on 4 vCPUs (AMD EPYC).", "Our DFT code, HSE06 single point with band energies, 2 runs (12 atoms, 48 k-points): 3.8 min (bands at 4 k-points) and 3.8 min (bands at 5 k-points) on 16 vCPUs (AMD EPYC).", "Our DFT code, HSE06 single point (12 atoms, 48 k-points): 2.4 min on 16 vCPUs (AMD EPYC).", "Our DFT code, r²SCAN single point with band energies (12 atoms, 64 k-points, bands at 4 k-points): 19 s on 4 vCPUs (AMD EPYC).", "Our DFT code, r²SCAN DFPT permittivity and Born charges with their ground state (12 atoms, 36 k-points): 4.6 min on 16 vCPUs (AMD EPYC).", "Our DFT code, r²SCAN DFPT Γ-point phonons with their ground state (12 atoms, 36 k-points): 36 min on 16 vCPUs (AMD EPYC).", "pydefect, finite-size charge corrections, 5 runs: 2 to 3 s each on 4 vCPUs, summing to 14 s.", "Its runs, timed or not, include those on the perfect crystal, and any on an element, but not those behind its hull of competing phases."]}}